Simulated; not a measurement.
{"series": "Exchange of hydroxide, oxide or water for H₃PO₄, to give Sn(IV) with 1 × phosphate, at a net charge of q", "what_changes": "the net charge q, by protons", "about": "These values are gathered from the members' own records, and the series may have further members that aren't given here. A pair of members is compared in the methods that have both. The methods disagree on it if two put it in opposite orders, each by more than any stated margin, and it's otherwise too close to tell if one is within that margin. Signs are counted likewise. A percentage is null where the mean size is within the margin. Agreement between methods doesn't show that they're right.", "quantities": [{"quantity": "log₁₀ K of exchange, with 12 outer waters", "methods_and_checks": ["Single points in def2-TZVPD and SMD water, with any CCSD(T) in a local approximation (DLPNO) and near its basis limit, on B3LYP-D4's structures and vibrations of the lowest forms that a learned potential proposed, at 25 °C. Any CCSD(T) has ωB97M-V's outer waters. All methods share their arrangements, which scatter by about 6 kJ/mol a solute, so small differences between members may be chance. We found too few measured constants of this sort to check it. As a rough guide, this is the check of our binding constants. Against 553 binding constants that were measured, or follow from measured constants, ωB97M-V's values with 12 outer waters were 2.5 powers of ten off on average (50% of their mean size), with a mean error of +1.8."], "members": [{"member": "q = 0", "note": "[Sn(OH)₄(H₂O)₂] + H₃PO₄ ⇌ [Sn(H₂PO₄)(OH)₃(H₂O)₂] + H₂O.", "ωB97M-V": 3.8, "PBE0-D3(BJ)": 2.3, "r²SCAN-D4": 0.8, "CCSD(T)": 4.2}, {"member": "q = −2", "note": "[Sn(OH)₆]²⁻ + H₃PO₄ ⇌ [Sn(HPO₄)(OH)₄(H₂O)]²⁻ + H₂O.", "ωB97M-V": 10.6, "PBE0-D3(BJ)": 10.0, "r²SCAN-D4": 8.6, "CCSD(T)": 10.7}], "agreement": {"margin": 0.5, "all methods": {"on_each_member's_sign": {"agree": 2, "disagree": 0}, "on_each_pair's_order": {"agree": 1, "disagree": 0}}, "PBE0-D3(BJ) against ωB97M-V": {"on_each_member's_sign": {"agree": 2, "disagree": 0}, "on_each_pair's_order": {"agree": 1, "disagree": 0}, "mean_difference": -1.05, "mean_absolute_difference_as_percent_of_the_mean_size": 14.6, "mean_absolute_difference_in_changes_between_members_as_percent_of_their_mean_size": 13.2}, "r²SCAN-D4 against ωB97M-V": {"on_each_member's_sign": {"agree": 2, "disagree": 0}, "on_each_pair's_order": {"agree": 1, "disagree": 0}, "mean_difference": -2.5, "mean_absolute_difference_as_percent_of_the_mean_size": 34.7, "mean_absolute_difference_in_changes_between_members_as_percent_of_their_mean_size": 14.7}, "CCSD(T) against ωB97M-V": {"on_each_member's_sign": {"agree": 2, "disagree": 0}, "on_each_pair's_order": {"agree": 1, "disagree": 0}, "mean_difference": 0.25, "mean_absolute_difference_as_percent_of_the_mean_size": 3.5, "mean_absolute_difference_in_changes_between_members_as_percent_of_their_mean_size": 4.4}}}, {"quantity": "log₁₀ K of exchange, with no outer waters", "methods_and_checks": ["Single points in def2-TZVPD and SMD water, with any CCSD(T) in a local approximation (DLPNO) and near its basis limit, on B3LYP-D4's structures and vibrations of the lowest forms that a learned potential proposed, at 25 °C. Each species' form was chosen by ωB97M-V, allowing for outer waters, and so needn't be its lowest without them, or in another method. We found too few measured constants of this sort to check it. As a rough guide, this is the check of our binding constants. Against 553 binding constants that were measured, or follow from measured constants, ωB97M-V's values with no outer waters were 9.3 powers of ten off on average (185% of their mean size), with a mean error of +9.3."], "members": [{"member": "q = 0", "note": "[Sn(OH)₄(H₂O)₂] + H₃PO₄ ⇌ [Sn(H₂PO₄)(OH)₃(H₂O)₂] + H₂O.", "ωB97M-V": 7.0, "PBE0-D3(BJ)": 7.9, "r²SCAN-D4": 7.6, "LC-ωPBE-D3(BJ)": 8.0, "CCSD(T)": 7.4}, {"member": "q = −2", "note": "[Sn(OH)₆]²⁻ + H₃PO₄ ⇌ [Sn(HPO₄)(OH)₄(H₂O)]²⁻ + H₂O.", "ωB97M-V": 17.5, "PBE0-D3(BJ)": 18.8, "r²SCAN-D4": 18.4, "LC-ωPBE-D3(BJ)": 18.6, "CCSD(T)": 17.6}], "agreement": {"margin": 0.5, "all methods": {"on_each_member's_sign": {"agree": 2, "disagree": 0}, "on_each_pair's_order": {"agree": 1, "disagree": 0}}, "PBE0-D3(BJ) against ωB97M-V": {"on_each_member's_sign": {"agree": 2, "disagree": 0}, "on_each_pair's_order": {"agree": 1, "disagree": 0}, "mean_difference": 1.1, "mean_absolute_difference_as_percent_of_the_mean_size": 9.0, "mean_absolute_difference_in_changes_between_members_as_percent_of_their_mean_size": 3.8}, "r²SCAN-D4 against ωB97M-V": {"on_each_member's_sign": {"agree": 2, "disagree": 0}, "on_each_pair's_order": {"agree": 1, "disagree": 0}, "mean_difference": 0.75, "mean_absolute_difference_as_percent_of_the_mean_size": 6.1, "mean_absolute_difference_in_changes_between_members_as_percent_of_their_mean_size": 2.9}, "LC-ωPBE-D3(BJ) against ωB97M-V": {"on_each_member's_sign": {"agree": 2, "disagree": 0}, "on_each_pair's_order": {"agree": 1, "disagree": 0}, "mean_difference": 1.05, "mean_absolute_difference_as_percent_of_the_mean_size": 8.6, "mean_absolute_difference_in_changes_between_members_as_percent_of_their_mean_size": 1.0}, "CCSD(T) against ωB97M-V": {"on_each_member's_sign": {"agree": 2, "disagree": 0}, "on_each_pair's_order": {"agree": 1, "disagree": 0}, "mean_difference": 0.25, "mean_absolute_difference_as_percent_of_the_mean_size": 2.0, "mean_absolute_difference_in_changes_between_members_as_percent_of_their_mean_size": 2.9}}}, {"quantity": "the product's shortest bond from the centre to that ligand, in Å", "methods_and_checks": ["B3LYP-D4 in C-PCM water, with no outer waters. Each species' form was chosen by ωB97M-V, allowing for outer waters, and so needn't be its lowest without them, or in another method."], "members": [{"member": "q = 0", "note": "In [Sn(H₂PO₄)(OH)₃(H₂O)₂].", "B3LYP-D4": 2.089}, {"member": "q = −2", "note": "In [Sn(HPO₄)(OH)₄(H₂O)]²⁻.", "B3LYP-D4": 2.112}]}]}